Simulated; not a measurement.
{"property": "adsorption energy", "adsorbate": "SiH2(NMe2)2", "adsorbate_name": "bis(dimethylamino)silane", "adsorbate_formula": "C4H14N2Si", "surface": "bare Cu(111)", "series": ["Adsorption of the dimethylaminosilanes on bare Cu(111), changing the number of amino groups", "Adsorption of the disubstituted silanes, SiH2X2, on bare Cu(111), changing the group X", "Adsorption of SiH2(NMe2)2 on the close-packed faces of bare metals, changing the metal", "Adsorption of SiH2(NMe2)2 on the metals, nitrides and oxides that meet in selective deposition, changing the surface"], "definition": "The energy of the slab with one adsorbate, less those of the relaxed clean slab and the free adsorbate, so that a negative one means binding. It has no zero-point, thermal or spin–orbit term.", "method": "Plane-wave PAW DFT, with a dipole correction and Gaussian smearing of 0.2 eV, extrapolated to none. r²SCAN+rVV10 relaxed the slabs at a cutoff of 570 eV with a shifted 2×2 mesh, and their energies are single points with a shifted 4×4 mesh. rev-vdW-DF2 and vdW-DF2 each relaxed the lowest structure and its references again, with no search of its own (so a looser form may be lower in it) and with the slab scaled to its own lattice, at 510 eV (570 for vdW-DF2). The free adsorbate is in a box, at Γ with 0.01 eV of smearing, relaxed from a conformer that the learned potential OrbMol chose. The DFT code's cutoffs are the middle of a smooth edge, and its single points have its search for lower electronic states. The slab's runs have no spin.", "slab": "The slab was cut from the bulk crystal, with 4 atomic layers. The lowest 2 are held at the bulk's places. Its cell has 64 Cu, and one adsorbate on one side, which is 1.14 per nm².", "search": "The learned potential PET-MAD with D3 and another learned potential proposed poses from 240 starts and 48 further moves. DFT took a few steps in 10 trials, and went on to relax 3. The search was for the whole molecule, and didn't look for its reactions, whose products may lie much lower. Starts were put in contact, so a barrier may lie between the gas and a structure here.", "known_errors": "Against 16 measured energies of NH₃ and small organic molecules on Cu, Ag, Au and Pt, r²SCAN+rVV10 failed our check. It missed them by 0.22 eV on average (31% of their mean), always binding too strongly, and changes between like cases by 0.22 eV (42%). The other methods' errors in the energies were 11% in rev-vdW-DF2, 34% in vdW-DF2 and 55% in RPBE (4 cases). None of those adsorbates had Si. Against the RPA on its own structures, on Cu, Ru, Mo and TiN, r²SCAN+rVV10 bound molecules more strongly by 0.42 eV on average (44%, in 38 cases), and atoms and radicals by 0.45 eV (12%, in 17). rev-vdW-DF2 did so by 21% and 13%. In 70 random cases, two searches that were at least as thorough as this one differed by over 0.05 eV in five (by up to 1.2 eV, or about 50%), and in a sixth only one of them found a minimum with the molecule whole. So a lower structure is missed in a few per cent or more. In 25 cases, 1.3 to 2 times the area moved the energy by 0.02 eV on average (1%), and 0.19 at most. On ten metallic faces two more held layers moved CO's and O's energies by 0.06 eV on average (2%), and by 0.13 at most.", "adsorption_energy_eV": {"r²SCAN+rVV10": -1.53, "rev-vdW-DF2": -1.1, "vdW-DF2": -0.53}, "agreement": "The 3 functionals agree on the sign. They span 1.00 eV, or 65% of r²SCAN+rVV10's value.", "log10_of_the_desorption_rate_per_s": {"about": "Only an estimate, which takes the binding energy for the barrier. Its prefactor of 1e16 per second is assumed, and could be off by two or three powers of ten. Each 0.1 eV of error in the energy is about another, and r²SCAN+rVV10 mostly binds too strongly, so the true rate is probably higher, and may lie outside the range. A reaction may come first.", "150 °C": {"r²SCAN+rVV10": -2, "range_over_the_functionals": [-2, 10]}, "300 °C": {"r²SCAN+rVV10": 3, "range_over_the_functionals": [3, 11]}}, "in_r²SCAN+rVV10": {"geometry": {"about": "A bond here is a distance within 0.4 Å of the sum of two covalent radii, or 0.3 Å with H.", "binding": "Its Si is bonded to 2 Cu of the surface; 2 of its H are each bonded to 1 Cu of the surface; 1 of its N is bonded to 1 Cu of the surface.", "bonds_to_the_surface": {"adsorbate Si (which had bonds to 2 H and 2 N) to surface Cu": {"ang": [2.33, 2.33], "bond_index_ICOBI": [0.22, 0.22]}, "adsorbate H (which had bonds to 1 Si) to surface Cu": {"ang": [1.64, 1.64], "bond_index_ICOBI": [0.1, 0.1]}, "adsorbate N (which had bonds to 2 C and 1 Si) to surface Cu": {"ang": [2.23], "bond_index_ICOBI": [0.14]}}, "height_of_its_lowest_Si_over_the_outermost_Cu_ang": 1.95, "its_most_changed_bonds_free_and_adsorbed_ang": {"Si–H": [[1.492, 1.631], [1.492, 1.63]], "Si–N": [[1.712, 1.789], [1.712, 1.714]], "C–N": [[1.446, 1.47], [1.448, 1.47], [1.446, 1.453], [1.448, 1.452]]}, "angles_free_and_adsorbed_deg": {"at its bonded N": [[113.4, 121.3, 123.8], [108.9, 117.8, 117.8]]}, "largest_move_in_the_slab_but_for_H_ang": {"Cu": 0.16}, "shortest_distance_to_its_periodic_images_ang": 3.56}, "parts_of_the_energy_eV": {"straining_the_slab": 0.12, "straining_the_adsorbate": 1.12, "between_its_periodic_images_without_the_slab": -0.02, "joining_the_two_in_those_shapes": -2.75}, "rVV10's_term_within_the_whole_eV": -0.72, "bader_charges_e": {"net_on_the_adsorbate's_atoms": -0.04, "at_its_closest_bonds_before_and_after": {"adsorbate Si (which had bonds to 2 H and 2 N)": [3.02, 2.63], "adsorbate H (which had bonds to 1 Si)": [-0.72, -0.58], "adsorbate N (which had bonds to 2 C and 1 Si)": [-1.54, -1.44], "surface Cu": [-0.03, -0.01]}}, "dipole_of_the_free_adsorbate_debye": 0.91, "work_function_clean_and_covered_eV": [4.93, 3.51], "d_band_centre_of_the_clean_site_from_the_fermi_level_eV": {"Cu": -2.6}, "other_relaxed_structures": [{"binding": "2 of its N are each bonded to 1 Cu of the surface.", "closest_bonds": ["adsorbate N (which had bonds to 2 C and 1 Si) to surface Cu, 2.25 Å", "adsorbate N (which had bonds to 2 C and 1 Si) to surface Cu, 2.26 Å"], "energy_from_the_same_zero_eV": -1.16}], "structure": {"about": "In Å, from the slab's nearest atom, with z along the outward normal.", "cell_ang": [[10.07, 0.0, 0.0], [-5.035, 8.721, 0.0], [0.0, 0.0, 27.0]], "adsorbate": ["Si -0.51 -1.22 1.92", "H 0.26 0.18 1.61", "H -1.34 -2.59 1.61", "C -1.53 0.77 3.59", "N -1.57 -0.60 3.12", "C -2.75 -1.30 3.58", "H -0.66 1.29 3.19", "H -2.42 1.32 3.27", "H -1.48 0.81 4.68", "H -3.66 -0.77 3.26", "H -2.79 -2.31 3.16", "H -2.77 -1.38 4.67", "C 2.08 -1.33 2.97", "N 1.00 -2.09 2.32", "C 0.89 -3.40 2.97", "H 3.03 -1.87 2.85", "H 2.19 -0.35 2.51", "H 1.88 -1.21 4.04", "H 0.09 -3.99 2.51", "H 0.67 -3.29 4.04", "H 1.82 -3.95 2.85"], "nearest_atoms_of_the_slab": ["Cu 0.00 0.00 0.00", "Cu -1.31 -2.27 0.00", "Cu 1.29 -2.26 0.12", "Cu 2.55 -0.04 -0.07", "Cu 0.00 -4.46 -0.07", "Cu 1.26 2.15 -0.04", "Cu -2.54 -4.44 -0.04", "Cu -1.28 2.16 -0.04", "Cu -3.82 -2.24 -0.04", "Cu 3.79 -2.25 -0.04", "Cu 2.53 -4.43 -0.04", "Cu -2.54 -0.04 -0.04", "Cu -5.03 -0.06 -0.03", "Cu -3.78 2.12 -0.03", "Cu 1.26 0.66 -2.06", "Cu -1.26 -3.70 -2.06", "Cu 3.78 2.12 -0.04"]}}, "as_the_other_functionals_relaxed_it": {"rev-vdW-DF2": {"lattice_longer_by_percent": 1.3, "bond_from_its_Si_to_Cu_ang": 2.38}, "vdW-DF2": {"lattice_longer_by_percent": 5.4, "binding": "No atom of it is within bonding distance of the surface, and it has no ordinary hydrogen bond.", "distance_from_its_N_to_Cu_ang": 2.82}}, "orbital_levels_from_the_vacuum_eV": {"about": "An empty level within 1.2 eV of the vacuum is left out.", "r²SCAN+rVV10": {"free_adsorbate": {"highest_filled": -5.19}}}, "runs_below": "They are those on the slab with its adsorbate, and any that ran out of memory. The references' had like inputs, and are left out with their warnings. The first steps were stopped after six on purpose, which the DFT code can call a failure.", "run_times": ["relaxations with a learned potential, and not DFT (85 atoms): 41 s on one shared H100.", "search for poses with the learned potential PET-MAD-S 1.6.0 and D3 (85 atoms): 1,868 s on 16 vCPUs (AMD EPYC).", "r²SCAN+rVV10 first steps from several poses in the DFT code, 3 runs (85 atoms): 543 to 997 s each on 8 vCPUs (AMD EPYC).", "r²SCAN+rVV10 relaxation, 3 runs (85 atoms): 94 to 558 s each on 8 vCPUs (AMD EPYC).", "r²SCAN+rVV10 single point, 2 runs (85 atoms): 381 to 598 s each on 16 vCPUs (AMD EPYC).", "rev-vdW-DF2 relaxation (85 atoms): 395 s on 8 vCPUs (AMD EPYC).", "rev-vdW-DF2 single point (85 atoms): 128 s on 16 vCPUs (AMD EPYC).", "vdW-DF2 relaxation (85 atoms): 872 s on 8 vCPUs (AMD EPYC).", "vdW-DF2 single point (85 atoms): 138 s on 16 vCPUs (AMD EPYC)."]}